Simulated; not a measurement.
{"formula": "Na2O2·8H2O", "space_group": "C2/c", "property": "effective masses", "method": {"name": "r²SCAN+rVV10 without spin–orbit coupling or phonons, as the bare bands' conductivity masses, averaged over each edge's carriers at 300 K", "program": "The DFT code and BoltzTraP2 26.3.1", "known_error": "We have no test on bands as narrow as its holes', whose masses depend strongly on the functional, and whose real carriers often hop as small polarons, while in our tests the electrons' masses of 12 semiconductors were 8% off HSE06's."}, "notes": ["A carrier's mass is the harmonic mean over directions.", "The distance to the next band is the least at one k-point, among the states within 0.1 eV of the edge.", "A density-of-states mass gives the effective density of states at 300 K, and can lie under the conductivity mass where a band isn't parabolic.", "Values are capped at 50 mₑ. A heavier mass is only rough, and the interpolation's noise can make it far too light.", "Coordinates of k are in the reciprocal axes of the conventional cell.", "The remaining notes are on the crystal's structure and ground state.", "The gap in r²SCAN+rVV10 is typically 20 to 30% too narrow, by our tests."], "caution": "Some of these results are doubtful; see the notes after them.", "structure": {"cell": {"a": 14.143, "b": 6.391, "c": 11.007, "beta": 118.22}, "sites": [["Na", "8f", 0.2014, 0.0057, 0.432], ["O", "8f", 0.0192, 0.4772, 0.6983], ["O", "8f", 0.0419, 0.1622, 0.4164], ["O", "8f", 0.1118, 0.1264, 0.7043], ["O", "8f", 0.1449, 0.3035, 0.014], ["O", "8f", 0.2128, 0.3403, 0.3438], ["H", "8f", 0.0215, 0.3075, 0.3754], ["H", "8f", 0.0542, 0.0202, 0.6655], ["H", "8f", 0.0688, 0.174, 0.5157], ["H", "8f", 0.0766, 0.2616, 0.7087], ["H", "8f", 0.081, 0.3689, 0.9347], ["H", "8f", 0.1195, 0.2585, 0.0771], ["H", "8f", 0.1441, 0.4135, 0.2855], ["H", "8f", 0.2375, 0.1308, 0.6923]], "relaxed_in": "r²SCAN+rVV10", "starting_structure": "a calculated one from the Materials Project"}, "values": {"electron_mass_mₑ": 0.78, "electron_masses_by_direction_mₑ": {"at 19° from c": 2.2, "across that direction": 0.59}, "electron_density_of_states_mass_mₑ": 0.85, "effective_density_of_conduction_states_at_300_K_per_cm3": 2e+19, "conduction_bottom_at": "Γ", "distance_to_the_next_conduction_band_eV": 0.21, "hole_mass_mₑ": "over 50", "hole_masses_by_direction_mₑ": {"at 3° from the normal to the bc plane": "over 50", "at 3° from c": "over 50", "along b": "over 50"}, "hole_density_of_states_mass_mₑ": 41, "effective_density_of_valence_states_at_300_K_per_cm3": 6.6e+21, "valence_top_at": "near k = (0.64, 0, −0.58)", "distance_to_the_next_valence_band_eV": 0.0}, "ground_state": {"method": "r²SCAN+rVV10", "program": "dft", "energy_above_hull_meV_per_atom": 16, "magnetic_order": "none"}, "notes_on_the_results": {"notes": ["Holes, whose edge lies at a point near k = (0.64, 0, −0.58): 100 mₑ at 3° from the normal to the bc plane, 180 at 3° from c and 230 along b, with a harmonic mean of 150. Their density-of-states mass, with all bands and valleys, is 41.3 mₑ. At the edge's own wavevector, the next band lies 0.03 eV lower. Among the states within 0.1 eV of the edge, that vertical distance falls to zero.", "A check of the slopes at some points suggests that the interpolation makes the holes about 10% too heavy."]}, "run_times": {"this_property": ["r²SCAN+rVV10 single point with band energies, 6 runs (56 atoms, 24 k-points): from 6 s (bands at 1 k-point) to 32 s (bands at 320 k-points) on 16 vCPUs, summing to 2.4 min.", "BoltzTraP2, band interpolation and Boltzmann transport (56 atoms, 6 bands, 486 irreducible k-points): 5 s on 4 vCPUs (AMD EPYC).", "Together these used 38 vCPU-minutes."]}}